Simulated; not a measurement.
{"formula": "Hg3MnBr8", "space_group": "R-3m", "property": "effective masses", "method": {"name": "r²SCAN+U+rVV10 without spin–orbit coupling or phonons, as the bare bands' conductivity masses, averaged over each edge's carriers at 300 K", "program": "The DFT code and BoltzTraP2 26.3.1", "known_error": "We have no test on magnets, whose masses depend strongly on the functional and the U."}, "notes": ["A carrier's mass is the harmonic mean over directions.", "The distance to the next band is the least at one k-point, among the states within 0.1 eV of the edge.", "The masses are averaged over magnetic domains.", "Spin–orbit coupling on its heavy atoms can change the masses markedly.", "The moments are held in their order, which a real crystal may have lost at 300 K. Another order, even of nearly the same energy, can halve or double a heavy mass.", "These masses can depend strongly on the U, and with the same U two codes differed by a quarter in one of our tests. Real carriers in such a crystal may hop as small polarons, which are left out.", "The remaining notes are on the crystal's structure and ground state.", "In our tests on five chlorides and bromides, the gap in r²SCAN with a U was up to 1.5 eV too narrow.", "r²SCAN+U+rVV10 can choose the wrong magnetic order, or give one to a crystal that really has none."], "structure": {"cell": {"a": 7.995, "c": 18.806}, "sites": [["Hg", "9d", 0.5, 0, 0.5], ["Mn", "3b", 0, 0, 0.5], ["Br", "6c", 0, 0, 0.2512], ["Br", "18h", 0.1603, 0.8397, 0.5832]], "relaxed_in": "r²SCAN+U+rVV10 (U = 1.7 eV on Mn)", "starting_structure": "a calculated one from the Alexandria database"}, "values": {"electron_mass_mₑ": 0.3, "electron_mass_within_layers_mₑ": 0.3, "electron_density_of_states_mass_mₑ": 0.29, "effective_density_of_conduction_states_at_300_K_per_cm3": 3.9e+18, "distance_to_the_next_conduction_band_of_its_spin_eV": 0.16, "hole_mass_mₑ": 2.6, "hole_masses_by_direction_mₑ": {"in the ab plane": 2.9, "along c": 2.1}, "hole_density_of_states_mass_mₑ": 3.7, "effective_density_of_valence_states_at_300_K_per_cm3": 1.8e+20, "distance_to_the_next_valence_band_of_its_spin_eV": 0.0}, "ground_state": {"method": "r²SCAN+U+rVV10", "program": "dft", "energy_above_hull_meV_per_atom": 20, "magnetic_order": "antiferromagnetic"}, "notes_on_the_results": {"notes": ["The magnetic cell is twice as large as the crystal's primitive cell. That folds the bands, so the next band can be the same one, brought from another wavevector.", "The remaining notes are on the crystal's structure and ground state.", "The spins lie 7.8 Å or more apart and hardly couple, so they would be paramagnetic at all but the lowest temperatures."]}, "run_times": {"this_property": ["r²SCAN+U+rVV10 single point with band energies, 7 runs (24 atoms, 64 k-points, spin-polarised): from 35 s (bands at 1 k-point) to 4.0 min (bands at 320 k-points) on 16 vCPUs (Intel Xeon), summing to 14 min.", "BoltzTraP2, band interpolation and Boltzmann transport (24 atoms, 28 bands, 507 irreducible k-points): 21 s on 4 vCPUs (AMD EPYC).", "Together these used 3.7 vCPU-hours."]}}